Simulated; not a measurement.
{"formula": "Ba4CuZn", "space_group": "P4/mmm", "property": "electric field gradients and quadrupole couplings", "method": {"name": "r²SCAN+rVV10", "program": "dft", "known_error": "These runs use the DFT code's usual PAW data, as the ground state did."}, "notes": ["The gradients are for atoms at rest. Vzz is the tensor's principal value of largest size. A coupling is the size of eQVzz/h, for the isotope's tabulated quadrupole moment Q (Stone, IAEA, INDC(NDS)-0833, 2021). A site's number counts its element's sites in the structure's order.", "The gradients are those of the magnetic state, whose order, uneven filling of the orbitals or slight distortion can give a site a gradient or an asymmetry that the structure's symmetry forbids. Where it makes a site's atoms differ, the largest is given. An NQR line leaves out the hyperfine field of that order, which would split it."], "caution": "Some of these results are doubtful; see the notes after them.", "structure": {"cell": {"a": 4.029, "c": 15.158}, "sites": [["Ba", "2g", 0, 0, 0.3724], ["Ba", "2h", 0.5, 0.5, 0.1211], ["Cu", "1a", 0, 0, 0], ["Zn", "1d", 0.5, 0.5, 0.5]], "relaxed_in": "r²SCAN+rVV10", "starting_structure": "a calculated one from the Alexandria database"}, "values": {"sites": {"Ba1": {"Vzz_1e21_V_per_m2": -1.7, "asymmetry": 0.0, "isotope": "137Ba", "quadrupole_coupling_size_MHz": 9.68, "highest_NQR_line_MHz": 4.84}, "Ba2": {"Vzz_1e21_V_per_m2": -0.21, "asymmetry": 0.0, "isotope": "137Ba", "quadrupole_coupling_size_MHz": 1.18, "highest_NQR_line_MHz": 0.589}, "Cu": {"Vzz_1e21_V_per_m2": 0.73, "asymmetry": 0.0, "Vzz_axis": "along c", "isotope": "63Cu", "quadrupole_coupling_size_MHz": 3.86, "highest_NQR_line_MHz": 1.93}, "Zn": {"Vzz_1e21_V_per_m2": 1.0, "asymmetry": 0.0, "isotope": "67Zn", "quadrupole_coupling_size_MHz": 2.95, "highest_NQR_line_MHz": 0.885}}}, "ground_state": {"method": "r²SCAN+rVV10", "program": "dft", "energy_above_hull_meV_per_atom": 34, "magnetic_order": "ferromagnetic", "kind_of_order_is_decided_in_this_method": false}, "notes_on_the_results": {"notes": ["At Ba1, Ba2 and Zn, a coarser mesh of k-points may change the gradient by up to a quarter, or by 0.04 × 10²¹ V/m² where it is small.", "The remaining notes are on the crystal's structure and ground state.", "The magnetic order is undecided, since no order with opposed spins was tried. DFT often gives a metal weak moments that the real one lacks, so this one's may not be real."]}, "run_times": {"this_property": ["r²SCAN+rVV10 single point with electric field gradients (6 atoms, 1,600 k-points, spin-polarised): 5.2 min on 4 vCPUs (Intel Xeon).", "r²SCAN+rVV10 single point with electric field gradients on a coarser k-mesh as a check (6 atoms, 726 k-points, spin-polarised): 1.7 min on 4 vCPUs (Intel Xeon).", "Together these used 27 vCPU-minutes."]}}